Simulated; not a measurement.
{"formula": "Co2ZrSi", "space_group": "Cmcm", "property": "altermagnetism and spin splitting", "method": {"name": "r²SCAN", "program": "dft", "known_error": "Its classing of a given order agreed with a second analysis for all 137 antiferromagnets in our tests, so it is as sure as the calculated order and structure."}, "notes": ["The remaining notes are on the crystal's structure and ground state.", "r²SCAN puts the magnetic metals Cr, Fe and Co too low in energy beside many of their compounds, so one that has been made can seem unstable, most of all where that element is among its competing phases.", "r²SCAN can choose the wrong magnetic order, or give one to a crystal that really has none."], "caution": "The crystal's structure or ground state is in some doubt; see the notes after the results.", "values": {"is_altermagnet": false, "largest_spin_moment_within_a_sphere_μB": 1.32, "best_other_order_less_best_altermagnet_meV_per_magnetic_atom": -53}, "structure": {"cell": {"a": 3.255, "b": 9.954, "c": 6.83}, "sites": [["Co", "8f", 0, 0.1425, 0.049], ["Zr", "4c", 0, 0.4605, 0.25], ["Si", "4c", 0, 0.7363, 0.25]], "relaxed_in": "r²SCAN", "starting_structure": "a calculated one from the Alexandria database"}, "ground_state": {"method": "r²SCAN", "program": "dft", "energy_above_hull_meV_per_atom": 69, "magnetic_order": "antiferromagnetic"}, "notes_on_the_results": {"notes": ["In the calculated order, spins are opposed in all of the Co–Co pairs at 2.75 Å and in all at 2.77 Å. The real crystal's pattern can be another.", "It isn't an altermagnet, since an inversion takes one spin's atoms to the other's, which makes the two spins' bands the same at every k-point. Of the orders that were searched, the best altermagnet lies 53 meV per Co higher. That compares the best order of each sort on the structure and k-points of the search's rougher runs, and so leaves out what each gains by relaxing.", "The remaining notes are on the crystal's structure and ground state.", "Calculated moments can open a gap as narrow as this crystal's in one that is really a metal, as r²SCAN's do in TaSe₂, though a real gap may also be wider."]}}